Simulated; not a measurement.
{"formula": "Fe2Rh", "space_group": "P4/mmm", "property": "plasma frequency and Fermi velocity", "method": {"name": "r²SCAN", "program": "The DFT code and BoltzTraP2 26.3.1", "known_error": "In our tests on 28 metals, its plasma frequencies missed the measured ones by 13% in the median and were mostly too high, most of all in the magnets Fe and FeSn, at 1.7 and 2.6 times the measured."}, "notes": ["BoltzTraP2 interpolated the bands from 243 irreducible k-points. The sums over the Fermi surface are at 300 K, without spin–orbit coupling. The plasma frequency is Drude's, unscreened. All electrons are taken to have one mean free path λ, which isn't calculated. Correlations that make electrons heavier are left out.", "These are the figures of the magnetic order that is given, and can change much with that order.", "The remaining notes are on the crystal's structure and ground state.", "r²SCAN puts the magnetic metals Cr, Fe and Co too low in energy beside many of their compounds, so one that has been made can seem unstable, most of all where that element is among its competing phases.", "r²SCAN can give a metal moments that are too large, or that the real one lacks, and can choose the wrong order."], "caution": "The crystal's structure or ground state is in some doubt; see the notes after the results.", "values": {"plasma_frequency_eV": 4.87, "rms_fermi_velocity_1e5_m_per_s": 6.38, "resistivity_times_mean_free_path_1e-16_ohm_m2": 17.8, "lowest_plasma_frequency_eV": 4.82, "highest_plasma_frequency_eV": 4.9, "resistivity_times_mean_free_path_along_best_axis_1e-16_ohm_m2": 17.0, "resistivity_times_mean_free_path_along_worst_axis_1e-16_ohm_m2": 19.6, "spin_polarisation_of_current_percent": 80}, "structure": {"cell": {"a": 2.946, "c": 8.873}, "sites": [["Fe", "1a", 0, 0, 0], ["Fe", "1d", 0.5, 0.5, 0.5], ["Fe", "2g", 0, 0, 0.3438], ["Rh", "2h", 0.5, 0.5, 0.1702]], "relaxed_in": "r²SCAN", "starting_structure": "a calculated one from the Alexandria database"}, "ground_state": {"method": "r²SCAN", "program": "dft", "energy_above_hull_meV_per_atom": 3, "magnetic_order": "ferromagnetic"}, "notes_on_the_results": {"notes": ["The plasma frequency is 4.90 eV in the ab plane and 4.82 along c, with a root mean square of 4.87.", "The resistivity times λ is 17.0 × 10⁻¹⁶ Ω m² in the ab plane and 19.6 along c, with a harmonic mean of 17.8.", "The mean plasma frequency is 4.63 eV for the majority spin and 1.53 eV for the minority spin, which add in squares. In these sums the two spins have 0.09 and 0.19 states per eV and atom, with root-mean-square velocities of 10.6 and 2.44 × 10⁵ m/s. With one relaxation time, the current's spin polarisation is 80%, in favour of the majority spin.", "The remaining notes are on the crystal's structure and ground state.", "The ground state leaves out spin–orbit coupling, which is strong on Rh, and can change or remove the moments, and with them the order and any gap."]}, "run_times": {"this_property": ["r²SCAN single point with band energies (6 atoms, 1,152 k-points, bands at 105 k-points, spin-polarised): 16 s on 4 vCPUs (AMD EPYC).", "r²SCAN single point with band energies, 2 runs (6 atoms, 1,152 k-points, spin-polarised): 10 s (bands at 243 k-points) and 10 s (bands at 320 k-points) on 16 vCPUs (AMD EPYC).", "BoltzTraP2, band interpolation and Boltzmann transport, 2 runs (6 atoms): 28 s (13 bands, 243 irreducible k-points) and 34 s (12 bands, 105 irreducible k-points) on 4 vCPUs (AMD EPYC).", "Together these used 11 vCPU-minutes."]}}